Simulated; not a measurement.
{"formula": "Gd3CuO6", "space_group": "P-1", "property": "orbital make-up of the electronic states", "method": {"name": "r²SCAN, with Löwdin's projections of the states", "program": "our DFT code", "known_error": "In our tests on 61 crystals, our DFT code and VASP agreed within 0.05 eV on a centre and 1 point on a share nine times in ten, but another choice of orbitals often changes a share by 10 to 60% of itself, and typically moves a centre by 0.1 eV, or by 0.3 for an early metal's d and 0.7 for a metal's p."}, "notes": ["Our DFT code projects the states on free atoms' orbitals, made orthogonal by Löwdin's method, and our own script averages over energy, so counts and shares are approximate.", "A shell's centre is the mean energy of the middle 80% of its filled states, over all its element's atoms, and its marks are the means around their 10% and 90% points. Its count includes its share of the bonds, so a formally empty shell has one too.", "What a shell has below the lowest energy that is counted, as in the 2s bands of N, O and F, is left out, so its count can be short.", "r²SCAN puts Gd's filled 4f states about 3 eV too high, and its empty ones too low.", "Energies are from the valence-band top, and states are counted down to −12 eV. A shell may have gaps between its marks, so its centre is a mean and needn't be a level. Weight in a distant band can pull a mark far out, and the centre too.", "The shares of the highest filled and the lowest empty state are means over any states that are degenerate with them. Those within 0.3 eV can differ, since a flatter band nearby can outweigh that state.", "The rest of the states lies in shells that aren't named, such as most elements' outer s, or in no orbital, as between the atoms. Most metals' empty p shells aren't projected on, so their neighbours' counts and shares take in part of that weight.", "The d shell of Gd is wide enough to take in part of the neighbours' states, so its weight in the filled states can be too high.", "These states are calculated without spin–orbit coupling, which would split Gd 4f.", "The remaining notes are on the crystal's structure and ground state.", "r²SCAN can choose the wrong magnetic order, or give one to a crystal that really has none."], "values": {"filled_shells": {"Gd 5d": {"electrons_per_atom": 1.2, "centre_eV": -2.56, "lower_mark_eV": -4.3, "upper_mark_eV": -1.0}, "Gd 4f": {"electrons_per_atom": 7.1, "centre_eV": -2.27, "lower_mark_eV": -2.7, "upper_mark_eV": -1.5}, "Cu 3d": {"electrons_per_atom": 9.0, "centre_eV": -3.1, "lower_mark_eV": -4.9, "upper_mark_eV": -1.1}, "O 2p": {"electrons_per_atom": 4.9, "centre_eV": -2.07, "lower_mark_eV": -4.2, "upper_mark_eV": -0.5}}, "shares_within_0.3_eV_of_the_valence_band_top_percent": {"O 2p": 80, "Gd 4f": 12, "Cu 3d": 3, "Gd 5d": 3, "the rest": 2}, "shares_within_0.3_eV_of_the_conduction_band_bottom_percent": {"O 2p": 49, "Cu 3d": 36, "Gd 5d": 7, "Gd 4f": 1, "the rest": 7}, "shares_of_the_highest_filled_state_percent": {"O 2p": 79, "Gd 4f": 14, "Gd 5d": 4, "the rest": 2}, "shares_of_the_lowest_empty_state_percent": {"O 2p": 45, "Cu 3d": 37, "Gd 5d": 9, "Gd 4f": 1, "the rest": 8}}, "structure": {"cell": {"a": 3.682, "b": 5.452, "c": 6.824, "alpha": 91.61, "beta": 102.54, "gamma": 91.09}, "sites": [["Gd", "1a", 0, 0, 0], ["Gd", "2i", 0.3907, 0.4715, 0.728], ["Cu", "1b", 0, 0, 0.5], ["O", "2i", 0.1238, 0.796, 0.308], ["O", "2i", 0.1424, 0.2783, 0.3778], ["O", "2i", 0.4861, 0.7436, 0.9848]], "relaxed_in": "r²SCAN", "starting_structure": "a calculated one, made by putting other elements into a structure from the Materials Project or the Crystallography Open Database and relaxing it with the learned potential PET-OMat"}, "ground_state": {"method": "r²SCAN", "program": "our DFT code", "energy_above_hull_meV_per_atom": 14, "magnetic_order": "antiferromagnetic"}, "notes_on_the_results": {"notes": ["The remaining notes are on the crystal's structure and ground state.", "At its size, the gap in r²SCAN is typically 20 to 40% too narrow, by our tests, and can be under half the real one."]}, "run_times": {"this_property": ["Our DFT code, r²SCAN single point with density of states (20 atoms, 150 k-points, 720-point k-mesh for the density of states, spin-polarised): 3.2 min on 16 vCPUs (AMD EPYC)."]}}